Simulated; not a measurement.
{"formula": "Ti4PdZn5", "space_group": "P4/mmm", "property": "optical response and colour of a metal", "method": {"name": "r²SCAN", "program": "dft", "known_error": "In our tests on 21 metals, its reflectance near 633 nm missed the measured one by 4 percentage points in the median, but by 19 to 28 in copper, TiN and AuAl₂, and in an earlier test by 38 in VN."}, "notes": ["The spectrum is that of independent particles, without local fields or spin–orbit coupling. The free electrons' damping isn't calculated, but taken as 0.1 eV. The transitions between bands are smeared by 0.1 eV, and their lifetimes, which would smooth peaks and dips, are left out.", "A reflectance is a flat surface's at normal incidence, and the colour is that of its mirror reflection in daylight. They and ε are means over polarisations. The film is free-standing and has that mean ε, and the sunlight is AM1.5G. The sphere is far smaller than the wavelength, and a value for a range is a mean over photon energy.", "These are the figures of the magnetic order that is given, and can change much with that order. The plasma energy and colour can be far off if the moments are false.", "The lowest plasmon is taken as the first energy at which ε₁ rises through zero with an ε₂ under 2, or under 5 if that zero is sharp. The strongest peak of energy loss can lie far higher. Over 8 eV ε₁ often grazes zero, so the plasmon can be many eV wide, and another zero could have counted. Its energy hasn't been tested against measurement.", "The remaining notes are on the crystal's structure and ground state.", "r²SCAN can give a metal moments that are too large, or that the real one lacks, and can choose the wrong order."], "caution": "The crystal's structure or ground state is in some doubt; see the notes after the results.", "structure": {"cell": {"a": 3.099, "c": 15.695}, "sites": [["Ti", "2g", 0, 0, 0.1961], ["Ti", "2g", 0, 0, 0.3998], ["Pd", "1a", 0, 0, 0], ["Zn", "1d", 0.5, 0.5, 0.5], ["Zn", "2h", 0.5, 0.5, 0.0906], ["Zn", "2h", 0.5, 0.5, 0.3]], "relaxed_in": "r²SCAN", "starting_structure": "a calculated one from the Alexandria database"}, "values": {"unscreened_plasma_energy_of_free_electrons_eV": 2.27, "least_unscreened_plasma_energy_over_polarisations_eV": 1.2, "polarisation_of_plasmon_and_onset": "across c", "lowest_plasmon_eV": 14.37, "interband_onset_eV": null, "reflectance_percent": {"450 nm": 49, "550 nm": 54, "633 nm": 57, "650 nm": 58}, "permittivity_at_633_nm": {"ε1": -2.3, "ε2": 20}, "interband_ε2": {"0.5 eV": 49, "0.75 eV": 48, "1 eV": 46, "1.25 eV": 34, "1.5 eV": 29, "2 eV": 20, "3 eV": 11, "5 eV": 6.3}, "plasmonic_quality_−ε1/ε2_at_633_nm": 0.11, "colour_CIELAB": {"L*": 78, "a*": 1, "b*": 4, "C*": 5}, "sunlight_absorbed_by_an_opaque_piece_percent": 43, "daylight_through_a_10_nm_film_percent": 25, "width_of_hyperbolic_range_eV": 0.0, "absorption_of_a_small_sphere_in_water_um2_per_um3": {"400 to 700 nm": 17, "700 to 1350 nm": 4.5}, "mean_interband_ε2_from_800_to_2500_nm": 41}, "ground_state": {"method": "r²SCAN", "program": "dft", "energy_above_hull_meV_per_atom": 63, "magnetic_order": "antiferromagnetic"}, "notes_on_the_results": {"notes": ["The free electrons' plasma energy is 2.27 eV (2.6 across c and 1.2 along c). The plasmon is given for light polarised across c, where the crystal conducts best. That polarisation's ε₁ first rises through zero at 0.36 eV, but with an ε₂ of 47 that is too damped to count as a plasmon. The lowest zero that is sharp, or has little loss, is the plasmon at 14.37 eV.", "Up to 8 eV, the mean ε₂ of the transitions between bands has a local peak of 9.6 at 6.5 eV. For light polarised across c, the ε₂ of the transitions between bands is already over 1 at 0.3 eV, the lowest energy that is looked at, so no onset is given. A clear window, in which it stays under 1 just above the plasmon, is looked for only where the plasmon lies under 5 eV.", "At 633 nm, depending on the polarisation, it reflects 55% across c and 60% along c, a contrast of 5 points.", "Between 0.5 and 5 eV, a small sphere of it in water absorbs with its most prominent peak at 4.44 eV, where its cross-section for each volume is 60 μm² per μm³ and ε is −0.30 + 6.2i for the polarisation that absorbs most. The sphere's plasmon needs ε₁ near −3.5 and a small ε₂.", "From 1.24 eV to 1.88 eV, ε₁ is negative for one polarisation and positive for another, and that is the widest of several such stretches. But to count as hyperbolic it has to be larger in size than ε₂ in both, and no such range is 0.05 eV wide. Within that stretch it comes nearest at 1.44 eV, where ε is 5.4 + 27i across c and −8.5 + 37i along c.", "The remaining notes are on the crystal's structure and ground state.", "Started from a learned potential's guess instead, DFT relaxes the crystal into another form, with space group P4/mmm and 15.14 Å³ per atom, which is 19 meV per atom lower, and which the energy above the hull doesn't count."]}, "run_times": {"this_property": ["r²SCAN single point with independent-particle optics (10 atoms, 576 k-points, 288-point k-mesh for the optics, 137 bands, k·p interpolation between the k-points, spin-polarised): 4.0 min on 4 vCPUs (AMD EPYC)."]}}